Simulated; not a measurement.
{"material": "Al₀.₆₂₅Ga₀.₃₇₅N/In₀.₀₆₂₅Al₀.₉₃₇₅N on AlN(0001)", "family": "junctions of wurtzite nitrides and oxides", "design": {"substrate": "AlN", "face": "0001", "first": "Al0.625Ga0.375N", "second": "In0.0625Al0.9375N"}, "junction": "Al₀.₆₂₅Ga₀.₃₇₅N/In₀.₀₆₂₅Al₀.₉₃₇₅N on AlN(0001)", "substrate": "AlN", "face": "0001", "method": "VASP. Each layer is strained to the substrate's lattice and relaxed in r²SCAN+rVV10. Its band edges are HSE06's, plus the shift that spin–orbit coupling gives the valence edge in r²SCAN. A superlattice of the two, relaxed in r²SCAN, lines them up. An alloy's conduction edge is the centre of its lowest unfolded valley.", "check_against_measurements": {"summary": "Against ten measured wurtzite junctions, all with GaN or ZnO as one side, changes in the barrier for holes were worse than predicting none. That comes from ScAlN on GaN, which missed a second-hand value (Jin et al., 2020, as quoted by Lonergan et al., 2026) by 0.79 eV. Our DFT code gives the same barrier within 0.01, and the cause is unchecked. Scandium was left out of these rules after that was seen. The other nine missed by 0.07 on average, where their measured barriers average only 0.11 and none is over 0.25, so they miss the bar too. Of four barriers for electrons, two came out at about half the measured value, and one at over twice it. Larger barriers are unchecked, and the gaps weren't scored.", "properties": {"barrier for electrons": {"bar": "missed, with only four measured junctions against the six needed, which were 0.18 eV off on barriers that average 0.33", "least_change_taken_as_resolved": "0.35 eV"}, "barrier for holes": {"bar": "missed, with an error in a change of 0.25 eV, or 0.09 without one junction with scandium, where predicting no change has 0.17 and the bar is half of that", "least_change_taken_as_resolved": "0.35 eV"}}, "failed": {"barrier for holes, counting one junction with scandium, which was then left out of the family": "an error in a change of 0.25 eV, against a bar of 0.09 and 0.17 for predicting no change"}}, "limits": "The atoms are at rest and the interfaces abrupt. Each layer is taken as coherent and uniform, whether or not it could be grown so. This method's gaps are mostly too small, by up to about 0.3 eV in cubic III–V compounds, 0.5 in cubic II–VI ones and 0.9 in ZnO, so it can close a narrow gap that is really open. On this polar face the layers' polarisation gives them fields. The barriers are the steps at the interfaces, without those. An alloy's small cell can split its top valence bands without any strain, which lifts its valence edge. The small cell also mixes the valleys, so the conduction edge can lie 0.3 eV above the cell's lowest level, and is then uncertain by about 0.1. The line-up is the mean over two cuts of the alloy's cell, of which the first is shown.", "definition": "A barrier is the step in energy that a carrier meets in passing from the first layer into the second, as the mean of the superlattice's two interfaces. For electrons it is the second layer's conduction edge less the first's, and for holes the first layer's valence edge less the second's.", "barriers_eV": {"HSE06": {"electrons": 0.173, "holes": 0.123}, "HSE06 with spin–orbit coupling": {"electrons": 0.173, "holes": 0.108}}, "alignment_as_calculated": "of type I, with both carriers in the first layer, though its smaller barrier is near enough to zero for the method's error to change the type", "fields_along_0001_in_the_superlattices_layers_MV_per_cm": [-1.2, 1.1], "first_layer": {"material": "Al0.625Ga0.375N", "cell": "one special quasirandom structure of 32 atoms", "unstrained_a_by_Vegards_law_A": 3.132, "mean_strain_in_plane_percent": -0.96, "strain_along_growth_axis_percent": 0.65, "mean_tensile_stress_in_plane_GPa": -4.4, "mean_bond_lengths_A": {"Al–N": 1.884, "Ga–N": 1.933}, "band_gap_eV": {"HSE06": 4.692, "HSE06 with spin–orbit coupling": 4.692}, "HSE06_valleys_above_conduction_edge_eV": {"Γ": [0.0], "U": [1.19, 1.21, 1.19], "K": [1.5], "M": [2.11, 2.19, 2.11]}, "r2SCAN_splitting_of_top_two_valence_bands_by_strain_and_the_cells_low_symmetry_eV": 0.086, "structure_before_relaxing": {"cell_A": [[6.204, 0.0, 0.0], [-3.102, 5.373, 0.0], [0.0, 0.0, 10.156]], "symbols": ["Al", "N", "Al", "N", "Al", "N", "Ga", "N", "Al", "N", "Ga", "N", "Ga", "N", "Al", "N", "Al", "N", "Al", "N", "Al", "N", "Ga", "N", "Al", "N", "Ga", "N", "Ga", "N", "Al", "N"], "positions_A": [[-0.0, 1.791, 1.27], [-0.0, 1.791, 3.174], [1.551, 0.895, 3.809], [1.551, 0.895, 0.635], [-0.0, 1.791, 6.348], [-0.0, 1.791, 8.252], [1.551, 0.895, 8.887], [1.551, 0.895, 5.713], [-1.551, 4.477, 1.27], [-1.551, 4.477, 3.174], [-0.0, 3.582, 3.809], [-0.0, 3.582, 0.635], [-1.551, 4.477, 6.348], [-1.551, 4.477, 8.252], [-0.0, 3.582, 8.887], [-0.0, 3.582, 5.713], [3.102, 1.791, 1.27], [3.102, 1.791, 3.174], [4.653, 0.895, 3.809], [4.653, 0.895, 0.635], [3.102, 1.791, 6.348], [3.102, 1.791, 8.252], [4.653, 0.895, 8.887], [4.653, 0.895, 5.713], [1.551, 4.477, 1.27], [1.551, 4.477, 3.174], [3.102, 3.582, 3.809], [3.102, 3.582, 0.635], [1.551, 4.477, 6.348], [1.551, 4.477, 8.252], [3.102, 3.582, 8.887], [3.102, 3.582, 5.713]]}, "structure_after_relaxing": {"cell_A": [[6.204, 0.0, 0.0], [-3.102, 5.373, 0.0], [0.0, 0.0, 10.164]], "symbols": ["Al", "N", "Al", "N", "Al", "N", "Ga", "N", "Al", "N", "Ga", "N", "Ga", "N", "Al", "N", "Al", "N", "Al", "N", "Al", "N", "Ga", "N", "Al", "N", "Ga", "N", "Ga", "N", "Al", "N"], "positions_A": [[0.0, 1.791, 1.277], [0.0, 1.751, 3.165], [1.551, 0.898, 3.792], [1.551, 0.901, 0.69], [-0.0, 1.784, 6.332], [-0.0, 1.829, 8.224], [1.551, 0.906, 8.906], [1.551, 0.931, 5.697], [-1.551, 4.474, 1.25], [-1.551, 4.517, 3.137], [-0.0, 3.582, 3.792], [0.0, 3.573, 0.646], [-1.551, 4.483, 6.366], [-1.551, 4.441, 8.319], [0.0, 3.573, 8.91], [0.0, 3.547, 5.73], [3.102, 1.791, 1.277], [3.102, 1.751, 3.165], [4.653, 0.898, 3.792], [4.653, 0.901, 0.69], [3.102, 1.784, 6.332], [3.102, 1.829, 8.224], [4.653, 0.906, 8.906], [4.653, 0.931, 5.697], [1.551, 4.474, 1.25], [1.551, 4.517, 3.137], [3.102, 3.582, 3.792], [3.102, 3.573, 0.646], [1.551, 4.483, 6.366], [1.551, 4.441, 8.319], [3.102, 3.573, 8.91], [3.102, 3.547, 5.73]]}}, "second_layer": {"material": "In0.0625Al0.9375N", "cell": "one special quasirandom structure of 32 atoms", "unstrained_a_by_Vegards_law_A": 3.129, "mean_strain_in_plane_percent": -0.86, "strain_along_growth_axis_percent": 0.61, "mean_tensile_stress_in_plane_GPa": -4.1, "mean_bond_lengths_A": {"Al–N": 1.887, "In–N": 2.075}, "band_gap_eV": {"HSE06": 4.989, "HSE06 with spin–orbit coupling": 4.974}, "HSE06_valleys_above_conduction_edge_eV": {"Γ": [0.0], "U": [0.98, 0.98, 0.98], "K": [1.11], "M": [1.83, 1.83, 1.83]}, "r2SCAN_splitting_of_top_two_valence_bands_by_strain_and_the_cells_low_symmetry_eV": 0.031, "structure_before_relaxing": {"cell_A": [[6.204, 0.0, 0.0], [-3.102, 5.373, 0.0], [0.0, 0.0, 10.086]], "symbols": ["In", "N", "Al", "N", "Al", "N", "Al", "N", "Al", "N", "Al", "N", "Al", "N", "Al", "N", "Al", "N", "Al", "N", "Al", "N", "Al", "N", "Al", "N", "Al", "N", "Al", "N", "Al", "N"], "positions_A": [[-0.0, 1.791, 1.261], [-0.0, 1.791, 3.152], [1.551, 0.895, 3.782], [1.551, 0.895, 0.63], [-0.0, 1.791, 6.304], [-0.0, 1.791, 8.195], [1.551, 0.895, 8.826], [1.551, 0.895, 5.674], [-1.551, 4.477, 1.261], [-1.551, 4.477, 3.152], [-0.0, 3.582, 3.782], [-0.0, 3.582, 0.63], [-1.551, 4.477, 6.304], [-1.551, 4.477, 8.195], [-0.0, 3.582, 8.826], [-0.0, 3.582, 5.674], [3.102, 1.791, 1.261], [3.102, 1.791, 3.152], [4.653, 0.895, 3.782], [4.653, 0.895, 0.63], [3.102, 1.791, 6.304], [3.102, 1.791, 8.195], [4.653, 0.895, 8.826], [4.653, 0.895, 5.674], [1.551, 4.477, 1.261], [1.551, 4.477, 3.152], [3.102, 3.582, 3.782], [3.102, 3.582, 0.63], [1.551, 4.477, 6.304], [1.551, 4.477, 8.195], [3.102, 3.582, 8.826], [3.102, 3.582, 5.674]]}, "structure_after_relaxing": {"cell_A": [[6.204, 0.0, 0.0], [-3.102, 5.373, 0.0], [0.0, 0.0, 10.095]], "symbols": ["In", "N", "Al", "N", "Al", "N", "Al", "N", "Al", "N", "Al", "N", "Al", "N", "Al", "N", "Al", "N", "Al", "N", "Al", "N", "Al", "N", "Al", "N", "Al", "N", "Al", "N", "Al", "N"], "positions_A": [[-0.0, 1.791, 1.289], [-0.0, 1.791, 3.398], [1.572, 0.883, 3.831], [1.671, 0.826, 0.558], [0.0, 1.791, 6.292], [-0.0, 1.791, 8.209], [1.566, 0.887, 8.778], [1.564, 0.888, 5.72], [-1.54, 4.483, 1.237], [-1.545, 4.481, 3.16], [0.0, 3.606, 3.831], [0.0, 3.721, 0.558], [-1.559, 4.473, 6.305], [-1.564, 4.47, 8.189], [0.0, 3.599, 8.778], [-0.0, 3.597, 5.72], [3.102, 1.779, 1.237], [3.102, 1.784, 3.16], [4.632, 0.883, 3.831], [4.533, 0.826, 0.558], [3.102, 1.801, 6.305], [3.102, 1.806, 8.189], [4.638, 0.887, 8.778], [4.64, 0.888, 5.72], [1.54, 4.483, 1.237], [1.545, 4.481, 3.16], [3.102, 3.582, 3.762], [3.102, 3.582, 0.648], [1.559, 4.473, 6.305], [1.564, 4.47, 8.189], [3.102, 3.582, 8.821], [3.102, 3.582, 5.666]]}}, "superlattice_before_relaxing": {"cell_A": [[6.204, 0.0, 0.0], [-3.102, 5.373, 0.0], [0.0, 0.0, 30.389]], "symbols": ["Al", "N", "Al", "N", "Al", "N", "Ga", "N", "Al", "N", "Ga", "N", "Ga", "N", "Al", "N", "Al", "N", "Al", "N", "Al", "N", "Ga", "N", "Al", "N", "Ga", "N", "Ga", "N", "Al", "N", "Al", "N", "Al", "N", "Al", "N", "Ga", "N", "Al", "N", "Al", "N", "Al", "N", "Ga", "N", "In", "N", "Al", "N", "Al", "N", "Al", "N", "Al", "N", "Al", "N", "Al", "N", "Al", "N", "Al", "N", "Al", "N", "Al", "N", "Al", "N", "Al", "N", "Al", "N", "Al", "N", "Al", "N", "In", "N", "Al", "N", "Al", "N", "Al", "N", "Al", "N", "Al", "N", "Al", "N", "Al", "N"], "positions_A": [[0.0, 1.791, 1.277], [0.0, 1.751, 3.165], [1.551, 0.898, 3.792], [1.551, 0.901, 0.69], [0.0, 1.784, 6.332], [0.0, 1.829, 8.224], [1.551, 0.906, 8.906], [1.551, 0.931, 5.697], [-1.551, 4.474, 1.25], [-1.551, 4.517, 3.137], [-0.0, 3.582, 3.792], [0.0, 3.573, 0.646], [-1.551, 4.483, 6.366], [-1.551, 4.441, 8.319], [0.0, 3.573, 8.91], [0.0, 3.547, 5.73], [3.102, 1.791, 1.277], [3.102, 1.751, 3.165], [4.653, 0.898, 3.792], [4.653, 0.901, 0.69], [3.102, 1.784, 6.332], [3.102, 1.829, 8.224], [4.653, 0.906, 8.906], [4.653, 0.931, 5.697], [1.551, 4.474, 1.25], [1.551, 4.517, 3.137], [3.102, 3.582, 3.792], [3.102, 3.573, 0.646], [1.551, 4.483, 6.366], [1.551, 4.441, 8.319], [3.102, 3.573, 8.91], [3.102, 3.547, 5.73], [0.0, 1.791, 11.441], [0.0, 1.751, 13.329], [1.551, 0.898, 13.956], [1.551, 0.901, 10.854], [-1.551, 4.474, 11.414], [-1.551, 4.517, 13.301], [-0.0, 3.582, 13.956], [0.0, 3.573, 10.81], [3.102, 1.791, 11.441], [3.102, 1.751, 13.329], [4.653, 0.898, 13.956], [4.653, 0.901, 10.854], [1.551, 4.474, 11.414], [1.551, 4.517, 13.301], [3.102, 3.582, 13.956], [3.102, 3.573, 10.81], [-0.0, 1.791, 16.536], [-0.0, 1.791, 18.644], [1.572, 0.883, 19.078], [1.671, 0.826, 15.804], [-0.0, 1.791, 21.538], [-0.0, 1.791, 23.456], [1.566, 0.887, 24.024], [1.564, 0.888, 20.967], [-1.54, 4.483, 16.484], [-1.545, 4.481, 18.407], [-0.0, 3.606, 19.078], [-0.0, 3.721, 15.804], [-1.559, 4.473, 21.551], [-1.564, 4.47, 23.435], [-0.0, 3.599, 24.024], [0.0, 3.597, 20.967], [3.102, 1.779, 16.484], [3.102, 1.784, 18.407], [4.632, 0.883, 19.078], [4.533, 0.826, 15.804], [3.102, 1.801, 21.551], [3.102, 1.806, 23.435], [4.638, 0.887, 24.024], [4.64, 0.888, 20.967], [1.54, 4.483, 16.484], [1.545, 4.481, 18.407], [3.102, 3.582, 19.008], [3.102, 3.582, 15.894], [1.559, 4.473, 21.551], [1.564, 4.47, 23.435], [3.102, 3.582, 24.067], [3.102, 3.582, 20.912], [-0.0, 1.791, 26.631], [-0.0, 1.791, 28.739], [1.572, 0.883, 29.173], [1.671, 0.826, 25.9], [-1.54, 4.483, 26.579], [-1.545, 4.481, 28.502], [-0.0, 3.606, 29.173], [-0.0, 3.721, 25.9], [3.102, 1.779, 26.579], [3.102, 1.784, 28.502], [4.632, 0.883, 29.173], [4.533, 0.826, 25.9], [1.54, 4.483, 26.579], [1.545, 4.481, 28.502], [3.102, 3.582, 29.103], [3.102, 3.582, 25.989]]}, "superlattice_after_relaxing": {"cell_A": [[6.204, 0.0, 0.0], [-3.102, 5.373, 0.0], [0.0, 0.0, 30.389]], "symbols": ["Al", "N", "Al", "N", "Al", "N", "Ga", "N", "Al", "N", "Ga", "N", "Ga", "N", "Al", "N", "Al", "N", "Al", "N", "Al", "N", "Ga", "N", "Al", "N", "Ga", "N", "Ga", "N", "Al", "N", "Al", "N", "Al", "N", "Al", "N", "Ga", "N", "Al", "N", "Al", "N", "Al", "N", "Ga", "N", "In", "N", "Al", "N", "Al", "N", "Al", "N", "Al", "N", "Al", "N", "Al", "N", "Al", "N", "Al", "N", "Al", "N", "Al", "N", "Al", "N", "Al", "N", "Al", "N", "Al", "N", "Al", "N", "In", "N", "Al", "N", "Al", "N", "Al", "N", "Al", "N", "Al", "N", "Al", "N", "Al", "N"], "positions_A": [[0.0, 1.786, 1.236], [0.0, 1.749, 3.139], [1.549, 0.902, 3.78], [1.566, 0.889, 0.665], [-0.0, 1.785, 6.32], [-0.0, 1.829, 8.212], [1.55, 0.906, 8.893], [1.55, 0.934, 5.686], [-1.554, 4.481, 1.261], [-1.554, 4.519, 3.142], [-0.0, 3.578, 3.775], [-0.0, 3.597, 0.675], [-1.549, 4.484, 6.351], [-1.549, 4.441, 8.306], [-0.0, 3.571, 8.896], [-0.0, 3.546, 5.717], [3.102, 1.79, 1.267], [3.102, 1.753, 3.157], [4.655, 0.902, 3.78], [4.638, 0.889, 0.665], [3.102, 1.784, 6.32], [3.102, 1.826, 8.212], [4.654, 0.906, 8.893], [4.654, 0.934, 5.686], [1.554, 4.481, 1.261], [1.554, 4.519, 3.142], [3.102, 3.581, 3.788], [3.102, 3.58, 0.639], [1.549, 4.484, 6.351], [1.549, 4.441, 8.306], [3.102, 3.572, 8.886], [3.102, 3.547, 5.726], [-0.0, 1.791, 11.438], [0.0, 1.752, 13.341], [1.568, 0.883, 13.919], [1.549, 0.901, 10.845], [-1.556, 4.468, 11.388], [-1.561, 4.506, 13.271], [-0.0, 3.601, 13.932], [-0.0, 3.569, 10.797], [3.102, 1.797, 11.416], [3.102, 1.763, 13.301], [4.636, 0.883, 13.919], [4.655, 0.901, 10.845], [1.556, 4.468, 11.388], [1.561, 4.506, 13.271], [3.102, 3.581, 13.965], [3.102, 3.572, 10.781], [0.0, 1.776, 16.547], [0.0, 1.791, 18.656], [1.571, 0.886, 19.098], [1.673, 0.82, 15.799], [0.0, 1.792, 21.556], [0.0, 1.792, 23.468], [1.566, 0.888, 24.037], [1.563, 0.89, 20.982], [-1.542, 4.488, 16.512], [-1.546, 4.485, 18.428], [0.0, 3.607, 19.093], [-0.0, 3.719, 15.865], [-1.559, 4.473, 21.565], [-1.564, 4.471, 23.446], [0.0, 3.601, 24.037], [0.0, 3.597, 20.979], [3.102, 1.768, 16.496], [3.102, 1.781, 18.42], [4.633, 0.886, 19.098], [4.531, 0.82, 15.799], [3.102, 1.801, 21.568], [3.102, 1.807, 23.447], [4.638, 0.888, 24.037], [4.641, 0.89, 20.982], [1.542, 4.488, 16.512], [1.546, 4.485, 18.428], [3.102, 3.581, 19.024], [3.102, 3.58, 15.948], [1.559, 4.473, 21.565], [1.564, 4.471, 23.446], [3.102, 3.583, 24.079], [3.102, 3.582, 20.926], [0.0, 1.793, 26.636], [0.0, 1.792, 28.741], [1.573, 0.885, 29.173], [1.671, 0.827, 25.908], [-1.541, 4.484, 26.588], [-1.546, 4.48, 28.508], [0.0, 3.606, 29.18], [0.0, 3.724, 25.908], [3.102, 1.781, 26.585], [3.102, 1.787, 28.503], [4.631, 0.885, 29.173], [4.533, 0.827, 25.908], [1.541, 4.484, 26.587], [1.546, 4.48, 28.508], [3.102, 3.582, 29.117], [3.102, 3.583, 25.995]]}, "run_times": ["r²SCAN+rVV10 relaxation of a strained layer in VASP, 2 runs (32 atoms): 875 to 1,158 s each on 16 vCPUs (Intel Xeon).", "r²SCAN and HSE06 levels of a strained layer in VASP, 2 runs (32 atoms): 778 to 1,803 s each on 16 vCPUs (AMD EPYC).", "r²SCAN levels of a strained layer, without and with spin–orbit coupling, in VASP, 2 runs (32 atoms): 345 to 700 s each on 16 vCPUs (AMD EPYC, Intel Xeon).", "r²SCAN relaxation of the superlattice in VASP, 2 runs (96 atoms): 766 to 998 s each on 60 vCPUs (AMD EPYC)."]}